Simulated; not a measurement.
{"formula": "AgTe3", "space_group": "I4/mmm", "property": "relaxed structure and formation energy", "method": {"name": "r²SCAN+rVV10", "program": "dft"}, "notes": ["A learned potential took the relaxation's first steps, and DFT finished it. No distortion of lower symmetry was looked for, except any that an order of spins or orbitals brings, so the crystal may be unstable against one.", "The values with spin–orbit coupling rest on a further run, with no atom moved. All the others leave it out.", "The hull is built from a list of measured and predicted phases of these elements, in the same method. Most of those were relaxed by a learned potential and then loosely by DFT, which in a few left the potential's cell as it was.", "In our tests the cohesive energies of 22 transition metals missed by 0.4 eV per atom on average, and a compound carries its elements' errors in proportion.", "The states at the Fermi level are averaged over about 0.1 eV.", "A label such as Te1 counts that element's sites, in the structure's order.", "The formation energy is relative to fcc Ag and trigonal Te."], "structure": {"cell": {"a": 4.359, "c": 11.896}, "sites": [["Ag", "2a", 0, 0, 0], ["Te", "2b", 0, 0, 0.5], ["Te", "4e", 0, 0, 0.2465]], "relaxed_in": "r²SCAN+rVV10", "before_relaxation": {"source": "a calculated one from the Alexandria database", "space_group": "Immm", "cell": {"a": 4.326, "b": 4.461, "c": 12.064}, "sites": [["Ag", "2a", 0, 0, 0], ["Te", "2c", 0.5, 0.5, 0], ["Te", "4i", 0, 0, 0.2475]]}}, "values": {"formation_energy_eV_per_atom": 0.008, "energy_above_hull_meV_per_atom": 38, "cohesive_energy_eV_per_atom": 2.66, "band_gap_eV": 0.0, "states_at_fermi_level_per_eV_per_atom": 0.41, "unenhanced_sommerfeld_coefficient_mJ_per_K2_per_mol_of_atoms": 0.97, "density_g_per_cm3": 7.21, "volume_Å3_per_atom": 28.26, "magnetic_order": "none", "formation_energy_with_spin_orbit_eV_per_atom": 0.011, "band_gap_with_spin_orbit_eV": 0.0, "states_at_fermi_level_with_spin_orbit_per_eV_per_atom": 0.4, "dimensions_of_bonding": 3, "is_polar": false, "nearest_neighbours_Å": {"Ag–Te": 2.93, "Te–Te": 3.02}, "neighbours": {"Ag": "6 Te (2 at 2.93 and 4 at 3.08 Å) [AgTe₆ octahedron]", "Te1": "2 Te at 3.02 Å and 4 Ag at 3.08 Å", "Te2": "1 Ag at 2.93 Å and 5 Te (1 at 3.02 and 4 at 3.08 Å)"}, "lowest_mixture_of_other_formulas": [{"formula": "Te", "share_of_atoms": 0.625}, {"formula": "Ag2Te", "space_group": "P2_1/c", "share_of_atoms": 0.375, "formation_energy_eV_per_atom": -0.081, "structure_is_from": "the Materials Project"}], "energy_above_that_mixture_meV_per_atom": 38}, "measured": ["Measured on AgTe3 (phase not stated): band gap 0 eV (a metal, no gap).", "Measured on AgTe3 (R3m): volume 28.44 Å³/atom (diffraction)."], "notes_on_the_results": {"notes": ["The crystal's relaxation began in space group Immm with 4 atoms in the primitive cell, and ended within 0.03 Å of the higher symmetry of space group I4/mmm.", "Through its 6 Te, Ag shares edges with 4 Ag, and corners with 4 Ag (Ag–Te–Ag 180°).", "Another structure of this formula, one from the Materials Project in space group Im-3m, lies 28 meV per atom below the crystal. That structure has a formation energy of −0.020 eV per atom and 28.0 Å³ per atom, and is listed with 4 atoms in its primitive cell. On its own mesh of k-points, that structure's gap is zero in r²SCAN+rVV10. The Materials Project or the COD lists a sample in that space group.", "No lower state came from starting with parallel spins."], "on_the_method": {"known_error": "On compounds with a large volume per atom in our tests, it missed measured formation enthalpies by 0.06 eV per atom and volumes by 1.7% on average. Its competing phases and elements may have used any of our builds. Put on one zero, their energies agreed within 0.13 meV per atom in nine of ten, but about one magnetic run in fifty ended in another state."}}, "run_times": {"relaxation_and_ground_state": ["The learned potential PET-MAD, first guess at the structure, which DFT may not use (4 atoms): 9 s on 4 vCPUs (Intel Xeon).", "r²SCAN+rVV10 single point, 4 runs (4 atoms): from 5 s (256 k-points, light settings) to 9 s (256 k-points, spin-polarised, light settings) on 4 vCPUs (Intel Xeon), summing to 27 s.", "r²SCAN+rVV10 relaxation, 2 runs (4 atoms): 16 s (432 k-points, 11 steps) and 17 s (1,944 k-points, 7 steps) on 16 vCPUs.", "r²SCAN+rVV10 single point with band energies (4 atoms, 392 k-points, bands at 306 k-points): 9 s on 16 vCPUs (Intel Xeon).", "r²SCAN+rVV10 single point with density of states (4 atoms, 2,000 k-points): 10 s on 16 vCPUs (Intel Xeon).", "r²SCAN+rVV10+SOC single point with density of states (4 atoms, 2,000 k-points): 36 s on 16 vCPUs (Intel Xeon).", "Together these used 26 vCPU-minutes."]}}